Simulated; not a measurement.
{"formula": "Cu3AsSe4", "space_group": "Pmn2_1", "property": "Bader charges", "method": {"name": "r²SCAN, with Bader's analysis of the density", "program": "our DFT code", "known_error": "In our tests on over 100 crystals, our DFT code's and VASP's mean charges of an element differed by 0.01 e in the median, and by about 0.3 e at most, in perchlorates, where our DFT code's match a calculation with all the electrons."}, "notes": ["A Bader charge is not an oxidation state: in a salt it's usually smaller, and in an alloy it also counts how the atoms share the space.", "Our own script averages the atoms' charges, and gives any maximum of the density on a bond between two like atoms of a non-metal or metalloid to those atoms.", "Electrons between the atoms, as in an electride, count as an atom's unless the density has a maximum there.", "The remaining notes are on the crystal's structure and ground state.", "r²SCAN puts Cu's and Ag's filled d levels too high, so such a compound's gap is typically 0.6 to 1.1 eV too narrow, and can close."], "values": {"mean_charges_e": {"Cu": 0.44, "As": 0.56, "Se": -0.47}, "mean_basin_volumes_Å3": {"Cu": 14.9, "As": 19.4, "Se": 26.6}}, "structure": {"cell": {"a": 7.813, "b": 6.764, "c": 6.46}, "sites": [["Cu", "2a", 0, 0.1611, 0], ["Cu", "4b", 0.2488, 0.3274, 0.493], ["As", "2a", 0, 0.8319, 0.4982], ["Se", "2a", 0, 0.1662, 0.6277], ["Se", "2a", 0, 0.8267, 0.1218], ["Se", "4b", 0.2468, 0.3404, 0.1235]], "relaxed_in": "r²SCAN", "starting_structure": "a calculated one from the Open Quantum Materials Database"}, "ground_state": {"method": "r²SCAN", "program": "our DFT code", "energy_above_hull_meV_per_atom": 8, "magnetic_order": "none"}, "notes_on_the_results": {"notes": ["The remaining notes are on the crystal's structure and ground state.", "The crystal lies 8 meV per atom above another structure of this formula, one from the Materials Project in space group I-42m."]}, "run_times": {"this_property": ["Our DFT code, r²SCAN single point with Bader charges (16 atoms, 256 k-points): 40 s on 16 vCPUs (AMD EPYC)."]}}